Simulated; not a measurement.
{"formula": "TiIr4Zn2Ga", "space_group": "P4/mmm", "property": "optical response and colour of a metal", "method": {"name": "r²SCAN", "program": "dft", "known_error": "In our tests on 21 metals, its reflectance near 633 nm missed the measured one by 4 percentage points in the median, but by 19 to 28 in copper, TiN and AuAl₂, and in an earlier test by 38 in VN."}, "notes": ["The spectrum is that of independent particles, without local fields or spin–orbit coupling. The free electrons' damping isn't calculated, but taken as 0.1 eV. The transitions between bands are smeared by 0.1 eV, and their lifetimes, which would smooth peaks and dips, are left out.", "A reflectance is a flat surface's at normal incidence, and the colour is that of its mirror reflection in daylight. They and ε are means over polarisations. The film is free-standing and has that mean ε, and the sunlight is AM1.5G. The sphere is far smaller than the wavelength, and a value for a range is a mean over photon energy. The dip is the lowest clear local minimum from 390 to 750 nm, and its place is only rough.", "The lowest plasmon is taken as the first energy at which ε₁ rises through zero with an ε₂ under 2, or under 5 if that zero is sharp. The strongest peak of energy loss can lie far higher. Over 8 eV ε₁ often grazes zero, so the plasmon can be many eV wide, and another zero could have counted. Its energy hasn't been tested against measurement."], "values": {"unscreened_plasma_energy_of_free_electrons_eV": 4.84, "least_unscreened_plasma_energy_over_polarisations_eV": 4.77, "polarisation_of_plasmon_and_onset": "none, as they are those of the mean ε", "lowest_plasmon_eV": 20.02, "interband_onset_eV": null, "reflectance_percent": {"450 nm": 53, "550 nm": 49, "633 nm": 46, "650 nm": 46}, "permittivity_at_633_nm": {"ε1": 11, "ε2": 17}, "dip_in_reflectance": {"wavelength_nm": 650, "reflectance_percent": 46}, "interband_ε2": {"0.5 eV": 14, "0.75 eV": 12, "1 eV": 14, "1.25 eV": 18, "1.5 eV": 20, "2 eV": 17, "3 eV": 22, "5 eV": 9.0}, "colour_CIELAB": {"L*": 75, "a*": -1, "b*": -4, "C*": 5}, "sunlight_absorbed_by_an_opaque_piece_percent": 48, "daylight_through_a_10_nm_film_percent": 21, "width_of_hyperbolic_range_eV": 0.0, "absorption_of_a_small_sphere_in_water_um2_per_um3": {"400 to 700 nm": 8.8, "700 to 1350 nm": 5.2}, "mean_interband_ε2_from_800_to_2500_nm": 15}, "structure": {"cell": {"a": 4.264, "c": 6.082}, "sites": [["Ti", "1a", 0, 0, 0], ["Ir", "4i", 0, 0.5, 0.2538], ["Zn", "1b", 0, 0, 0.5], ["Zn", "1c", 0.5, 0.5, 0], ["Ga", "1d", 0.5, 0.5, 0.5]], "relaxed_in": "r²SCAN", "starting_structure": "a calculated one from the Open Quantum Materials Database"}, "ground_state": {"method": "r²SCAN", "program": "dft", "energy_above_hull_meV_per_atom": 0, "magnetic_order": "none"}, "notes_on_the_results": {"notes": ["The free electrons' plasma energy is 4.84 eV (4.8 across c and 5.0 along c). The mean ε₁ first rises through zero at 0.92 eV, but with an ε₂ of 16 that is too damped to count as a plasmon. The lowest zero that is sharp, or has little loss, is the plasmon at 20.02 eV.", "Up to 8 eV, the mean ε₂ of the transitions between bands has local peaks of 21 at 1.6 eV and 25 at 2.8 eV. It is already over 1 at 0.3 eV, the lowest energy that is looked at, so no onset is given. A clear window, in which it stays under 1 just above the plasmon, is looked for only where the plasmon lies under 5 eV.", "At 633 nm, depending on the polarisation, it reflects 48% across c and 42% along c, a contrast of 7 points by the unrounded values.", "Between 0.5 and 5 eV, a small sphere of it in water absorbs with its most prominent peak at 0.86 eV, where its cross-section for each volume is 6.1 μm² per μm³ and ε is −2.1 + 13i for the polarisation that absorbs most. By 5 eV that cross-section has risen further, to 59. The sphere's plasmon needs ε₁ near −3.5 and a small ε₂.", "From 5.48 eV to 5.91 eV, ε₁ is negative for one polarisation and positive for another, and that is the widest of several such stretches. But to count as hyperbolic it has to be larger in size than ε₂ in both, and no such range is 0.05 eV wide. Within that stretch it comes nearest at 5.61 eV, where ε is −1.1 + 7.6i across c and 1.1 + 7.4i along c."]}, "run_times": {"this_property": ["r²SCAN single point with independent-particle optics (8 atoms, 490 k-points, 60 empty bands): 27 min on 4 vCPUs (AMD EPYC)."]}}